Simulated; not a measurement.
{"material": "amorphous SiO₂/largely crystalline HfO₂ with an oxide layer of 50% Sc and 50% Ta, at 10.9×10¹⁴ cations/cm²", "family": "thinner and thicker dipole layers between amorphous silica and largely crystalline hafnia", "design": {"dopant": "Ta", "codopant": "Sc", "share": 50, "cations": 12}, "added_cations_1e14_per_cm2": {"Sc": 5.44, "Ta": 5.44}, "method": "Learned potentials made this structure. NEP89 quenched the two films, and PET-MAD relaxed them, and then, with every mass set to 25 u, melted the middle of the stack at 5000 K, held it at 3200 K for 4.5 ps, cooled it to 1400 K in 9 ps and then to 100 K, and relaxed it. r²SCAN at 500 eV (PAW, Γ point, dipole correction) then relaxed it for up to 12 steps, towards 0.12 eV/Å. Atoms tagged 0 stayed where the potentials put them, and those tagged 2 moved as one body. The undoped stacks' and crystalline oxides' values were calculated beforehand in the DFT code, with the same PAW files. A threshold shift is the vacuum step of a blank, which is the same stack with a layer of HfO₂, less this stack's. The blank's layer has as many cations as this one. What HSE06 adds to the blank is taken from a blank with eight. No cell was tested for whether bonds still join the silica to the hafnia.", "check_against_measurements": "At this dose the method failed its check. With La, Al and Y, mean shifts from the blank were 0.37 V off, where predicting no shift gives 0.29, though the three came out in the measured order. From the stack with no layer, which wasn't the check's zero, they were 0.20 V off. The measured values were interpolated or scaled from other doses, and the other elements and quantities are unchecked at this one. Measured with Sc alone, in other stacks: −0.05 V for a whole film of its oxide, with fixed charge taken out (Adachi et al., ECS Transactions 11(4), 157, 2007). Measured with Ta alone, in other stacks: about +0.1 V from a cap of unknown dose (Sato et al., VLSI Symposium 2008).", "limits": "There is no silicon channel, gate metal or fixed charge, and the layer was put at the interface by hand. The potentials have no explicit long-range electrostatics. PET-MAD's energies favour large dipoles more than r²SCAN's do, so it probably exaggerates differences between layers. The slab's free faces can set its gap. The melt's height is fixed by an assumed volume for each oxide, which the added thickness mostly repeats.", "note": "This is one small glass. Its step scatters from glass to glass by 0.6 to 1.2 V, depending on the layer, so only the mean of many is a prediction. A state's shares are as the DFT code divides it among the atoms, and another division would give other shares.", "zero_of_the_shifts": "The blank only adds HfO₂ to HfO₂, which should shift nothing, yet its vacuum step lies 0.41 ± 0.05 V from that of the stack with no layer, for an unknown cause. So the zero of these shifts is unsure by about that much, and those from the blank were mostly more negative than the measured ones. This layer's mean shift is negative from the blank and positive from the stack with no layer, so the calculation doesn't show which way it moves a threshold.", "threshold_shift_of_all_cells_V": {"mean": -0.111, "standard_error": 0.075, "cells": 128, "mean_from_the_stack_with_no_layer": 0.299}, "r2SCAN": {"vacuum_step_hafnia_less_silica_eV": -1.233, "slab_gap_eV": 4.167, "highest_filled_state_shares": {"O": 0.94, "Si": 0.01, "Hf": 0.02, "Ta": 0.01, "Sc": 0.03}, "lowest_empty_state_shares": {"O": 0.32, "Si": 0.0, "Hf": 0.07, "Ta": 0.55, "Sc": 0.06}, "threshold_shift_V": -0.522, "largest_force_left_eV_per_angstrom": 0.056, "dopants": {"Sc": {"effective_coordination_number": 4.72, "oxygen_bond_angstrom": 2.05, "share_of_its_oxygens_on_Si": 0.26, "share_of_its_oxygens_on_Hf": 0.65}, "Ta": {"effective_coordination_number": 5.49, "oxygen_bond_angstrom": 1.972, "share_of_its_oxygens_on_Si": 0.13, "share_of_its_oxygens_on_Hf": 0.67}}, "Si_O_Si_bridges": 42, "oxygens_on_one_Si": 12, "O_O_bonds": 0}, "structure_from_the_learned_potentials": {"cell_angstrom": [10.5, 10.5, 30.0], "elements": "O Si O Si O O O O O O Si O Si O O O O Si O Si O O O Si O O Si O O O O Si Si Si O O Si O Si O O O O O O O Si Si Si O Si O Si Si O Si O O O O Si O Si Si O O O O O O Si O O Hf O O Hf Hf Hf Hf O Hf O O Hf O Hf Hf Hf Hf O Hf O O O Hf O O Hf Hf O O O O O O O O O O O Hf Hf O O O O O Hf O Hf Hf O Hf Hf O O O Hf O O O O O O O Hf O O O O O O O Ta Ta Ta O Sc Sc O O O Ta O O Sc Ta O O Sc Ta O O Sc O O O O O O O O O O O O O Sc O", "tags": "011100111010010010100100011001100000111000110001110100000111101111111011211212222112122221111221122112222122121211212221211211122221121111121211111111111111111111111111111111111111", "positions_angstrom": [[3.092, 1.121, 7.481], [10.236, 7.89, 11.62], [4.935, 6.461, 9.915], [7.304, 9.116, 11.07], [2.183, 6.984, 5.69], [3.866, 6.94, 7.731], [1.91, 2.438, 9.177], [8.782, 8.584, 11.45], [2.606, 0.335, 12.086], [9.058, 6.115, 8.399], [2.295, 9.681, 10.986], [5.565, 9.463, 7.323], [1.804, 0.98, 8.447], [0.416, 4.546, 9.164], [3.583, 2.873, 5.667], [0.832, 9.074, 6.328], [9.529, 2.332, 10.442], [8.568, 6.41, 6.889], [1.92, 10.306, 9.529], [7.041, 9.083, 7.884], [3.903, 4.361, 7.964], [8.683, 5.101, 14.952], [1.005, 6.893, 8.002], [4.42, 4.039, 6.45], [9.868, 6.897, 5.999], [4.115, 6.748, 12.428], [6.57, 1.568, 11.478], [9.535, 0.22, 5.32], [8.294, 2.97, 7.95], [6.077, 8.205, 11.578], [3.559, 8.678, 10.752], [8.001, 0.454, 5.853], [0.483, 0.132, 6.055], [3.167, 1.306, 5.876], [6.786, 10.088, 5.115], [8.024, 4.979, 6.266], [1.921, 8.938, 16.214], [2.057, 4.657, 17.202], [7.958, 4.208, 11.926], [7.524, 7.674, 7.131], [7.779, 2.079, 5.674], [0.487, 0.898, 7.502], [7.16, 9.061, 9.462], [7.289, 2.775, 12.327], [7.997, 10.326, 7.382], [5.934, 3.531, 6.657], [3.774, 6.914, 6.086], [8.216, 2.867, 9.571], [1.697, 3.859, 9.892], [10.437, 7.11, 15.756], [7.532, 3.424, 6.598], [0.957, 8.932, 11.511], [3.947, 5.738, 8.837], [5.308, 9.598, 5.726], [4.627, 8.132, 5.374], [0.841, 7.464, 6.478], [4.285, 0.281, 5.308], [6.94, 1.899, 9.916], [9.536, 4.163, 12.378], [7.185, 0.088, 11.74], [10.332, 2.798, 11.84], [4.343, 5.45, 5.622], [0.023, 6.099, 9.039], [4.659, 7.528, 11.155], [7.868, 4.308, 10.302], [7.328, 5.49, 12.664], [0.99, 8.619, 17.532], [2.79, 5.095, 9.905], [1.304, 3.399, 11.424], [1.712, 0.873, 5.244], [7.45, 5.9, 14.246], [4.378, 0.556, 14.567], [3.607, 3.076, 22.878], [3.384, 10.142, 20.623], [8.44, 8.313, 16.86], [8.808, 8.323, 24.833], [3.659, 6.249, 17.268], [10.104, 3.072, 24.461], [2.193, 8.324, 23.36], [4.856, 3.072, 24.462], [6.328, 10.072, 23.07], [9.24, 3.962, 16.809], [8.905, 10.445, 14.77], [8.857, 6.571, 22.875], [8.642, 10.063, 20.621], [8.807, 1.325, 24.832], [10.104, 6.571, 24.46], [10.106, 10.071, 24.462], [7.442, 1.322, 23.357], [1.03, 4.954, 19.096], [6.021, 5.493, 14.885], [3.508, 2.968, 20.83], [6.461, 2.513, 14.965], [8.856, 10.071, 22.875], [3.559, 8.325, 24.836], [6.539, 4.782, 19.19], [10.007, 1.177, 20.175], [3.558, 4.829, 24.837], [2.192, 4.825, 23.361], [3.599, 6.809, 20.767], [4.484, 0.492, 18.662], [0.749, 4.822, 24.883], [3.558, 1.325, 24.835], [8.808, 4.824, 24.833], [1.079, 6.574, 23.072], [0.133, 6.841, 19.672], [8.858, 3.072, 22.874], [6.001, 8.321, 24.881], [0.882, 1.328, 17.022], [6.33, 3.072, 23.072], [10.257, 4.639, 20.779], [4.856, 10.071, 24.462], [0.072, 1.172, 15.006], [7.863, 6.498, 19.132], [6.0, 1.322, 24.883], [5.443, 6.209, 20.21], [1.079, 3.072, 23.073], [1.079, 10.074, 23.073], [7.443, 4.822, 23.357], [7.615, 1.365, 21.21], [2.191, 1.324, 23.361], [9.022, 6.386, 20.785], [7.588, 7.513, 14.453], [7.442, 8.323, 23.358], [5.644, 3.782, 16.207], [6.128, 1.855, 17.476], [7.715, 4.754, 21.146], [3.607, 10.074, 22.877], [4.855, 6.572, 24.461], [6.328, 6.572, 23.07], [3.608, 6.575, 22.877], [0.356, 3.746, 15.458], [6.988, 10.177, 19.41], [0.75, 8.323, 24.885], [0.908, 9.654, 15.115], [2.383, 8.381, 21.282], [9.018, 3.006, 20.653], [3.032, 10.059, 16.646], [2.665, 4.852, 21.152], [0.75, 1.322, 24.885], [3.917, 4.94, 15.677], [6.0, 4.821, 24.883], [2.348, 1.374, 21.325], [9.452, 8.995, 19.202], [4.502, 0.698, 16.712], [3.619, 1.504, 13.242], [6.133, 1.449, 19.526], [10.113, 5.619, 17.706], [6.341, 7.991, 19.482], [7.433, 1.064, 15.708], [3.906, 3.355, 13.626], [10.211, 7.282, 13.129], [5.389, 7.495, 17.588], [2.318, 3.683, 15.486], [2.672, 6.393, 19.006], [2.817, 7.602, 15.972], [0.118, 5.672, 14.365], [9.951, 7.625, 17.868], [9.063, 2.067, 16.189], [6.04, 10.065, 16.224], [9.498, 8.517, 14.744], [0.966, 1.502, 18.838], [5.266, 3.291, 19.958], [1.937, 10.494, 19.247], [4.077, 5.34, 13.683], [10.165, 3.263, 18.621], [2.13, 2.982, 19.281], [7.341, 4.456, 17.218], [2.036, 5.076, 14.138], [4.67, 8.597, 20.311], [4.865, 1.124, 20.962], [2.016, 1.936, 14.52], [10.319, 1.749, 13.044], [4.965, 4.816, 17.93], [3.847, 2.508, 16.407], [7.592, 2.9, 19.27], [7.794, 8.229, 21.205], [10.484, 6.754, 10.506], [6.59, 8.164, 16.175], [5.014, 1.549, 11.884]]}, "structure_after_r2SCAN": {"cell_angstrom": [10.5, 10.5, 30.0], "elements": "O Si O Si O O O O O O Si O Si O O O O Si O Si O O O Si O O Si O O O O Si Si Si O O Si O Si O O O O O O O Si Si Si O Si O Si Si O Si O O O O Si O Si Si O O O O O O Si O O Hf O O Hf Hf Hf Hf O Hf O O Hf O Hf Hf Hf Hf O Hf O O O Hf O O Hf Hf O O O O O O O O O O O Hf Hf O O O O O Hf O Hf Hf O Hf Hf O O O Hf O O O O O O O Hf O O O O O O O Ta Ta Ta O Sc Sc O O O Ta O O Sc Ta O O Sc Ta O O Sc O O O O O O O O O O O O O Sc O", "tags": "011100111010010010100100011001100000111000110001110100000111101111111011211212222112122221111221122112222122121211212221211211122221121111121211111111111111111111111111111111111111", "positions_angstrom": [[3.092, 1.121, 7.481], [10.189, 7.802, 11.574], [4.951, 6.426, 9.914], [7.272, 9.078, 11.061], [2.183, 6.984, 5.69], [3.866, 6.94, 7.731], [1.937, 2.406, 9.21], [8.74, 8.506, 11.412], [2.529, 0.25, 11.977], [9.058, 6.115, 8.399], [2.235, 9.583, 10.898], [5.565, 9.463, 7.323], [1.804, 0.98, 8.447], [0.443, 4.506, 9.08], [3.583, 2.873, 5.667], [0.832, 9.074, 6.328], [9.511, 2.288, 10.377], [8.568, 6.41, 6.889], [1.888, 10.24, 9.454], [7.041, 9.083, 7.884], [3.903, 4.361, 7.964], [8.525, 4.942, 14.837], [1.005, 6.893, 8.002], [4.42, 4.039, 6.45], [9.868, 6.897, 5.999], [4.082, 6.72, 12.416], [6.52, 1.508, 11.428], [9.535, 0.22, 5.32], [8.294, 2.97, 7.95], [6.025, 8.202, 11.579], [3.505, 8.591, 10.68], [8.001, 0.454, 5.853], [0.483, 0.132, 6.055], [3.167, 1.306, 5.876], [6.786, 10.088, 5.115], [8.024, 4.979, 6.266], [1.791, 8.743, 16.082], [1.906, 4.45, 17.056], [7.905, 4.148, 11.855], [7.524, 7.674, 7.131], [7.779, 2.079, 5.674], [0.487, 0.898, 7.502], [7.13, 9.047, 9.458], [7.228, 2.728, 12.262], [7.997, 10.326, 7.382], [5.934, 3.531, 6.657], [3.774, 6.914, 6.086], [8.18, 2.805, 9.544], [1.69, 3.844, 9.879], [10.28, 6.918, 15.655], [7.532, 3.424, 6.598], [0.9, 8.849, 11.437], [3.947, 5.738, 8.837], [5.308, 9.598, 5.726], [4.627, 8.132, 5.374], [0.841, 7.464, 6.478], [4.285, 0.281, 5.308], [6.907, 1.83, 9.866], [9.481, 4.099, 12.329], [7.172, 0.05, 11.726], [10.29, 2.742, 11.78], [4.343, 5.45, 5.622], [0.029, 6.059, 9.01], [4.631, 7.493, 11.143], [7.829, 4.25, 10.24], [7.253, 5.436, 12.541], [0.88, 8.39, 17.406], [2.788, 5.08, 9.906], [1.254, 3.386, 11.398], [1.712, 0.873, 5.244], [7.304, 5.762, 14.138], [4.282, 0.385, 14.441], [3.403, 2.865, 22.691], [3.198, 9.93, 20.44], [8.308, 8.172, 16.734], [8.604, 8.112, 24.645], [3.513, 6.072, 17.126], [9.9, 2.861, 24.273], [1.989, 8.113, 23.172], [4.652, 2.861, 24.275], [6.124, 9.861, 22.883], [9.083, 3.766, 16.664], [8.787, 10.288, 14.596], [8.653, 6.36, 22.688], [8.46, 9.851, 20.432], [8.603, 1.114, 24.645], [9.9, 6.36, 24.273], [9.902, 9.86, 24.274], [7.238, 1.111, 23.17], [0.878, 4.743, 18.959], [5.87, 5.312, 14.726], [3.335, 2.751, 20.65], [6.322, 2.319, 14.82], [8.652, 9.86, 22.688], [3.355, 8.114, 24.649], [6.366, 4.582, 19.018], [9.813, 0.965, 20.003], [3.354, 4.618, 24.649], [1.988, 4.614, 23.174], [3.418, 6.612, 20.592], [4.326, 0.291, 18.513], [0.545, 4.611, 24.696], [3.354, 1.114, 24.648], [8.604, 4.613, 24.646], [0.875, 6.363, 22.884], [-0.027, 6.63, 19.523], [8.654, 2.861, 22.687], [5.797, 8.11, 24.693], [0.732, 1.132, 16.882], [6.126, 2.861, 22.884], [10.062, 4.43, 20.609], [4.652, 9.86, 24.274], [-0.055, 1.011, 14.884], [7.694, 6.292, 18.947], [5.796, 1.111, 24.696], [5.264, 6.015, 20.042], [0.875, 2.861, 22.886], [0.875, 9.863, 22.885], [7.239, 4.611, 23.17], [7.407, 1.164, 21.025], [1.987, 1.112, 23.174], [8.836, 6.18, 20.603], [7.455, 7.365, 14.357], [7.238, 8.112, 23.17], [5.491, 3.601, 16.034], [5.959, 1.668, 17.338], [7.524, 4.552, 20.967], [3.403, 9.862, 22.69], [4.651, 6.36, 24.274], [6.124, 6.361, 22.883], [3.404, 6.364, 22.689], [0.207, 3.546, 15.306], [6.824, 9.969, 19.228], [0.546, 8.111, 24.697], [0.765, 9.467, 15.005], [2.191, 8.178, 21.098], [8.834, 2.796, 20.477], [2.899, 9.871, 16.492], [2.461, 4.641, 20.962], [0.546, 1.11, 24.697], [3.758, 4.79, 15.541], [5.796, 4.61, 24.695], [2.139, 1.171, 21.132], [9.315, 8.782, 19.066], [4.363, 0.52, 16.565], [3.538, 1.377, 13.145], [5.956, 1.251, 19.372], [9.959, 5.402, 17.564], [6.162, 7.787, 19.327], [7.304, 0.864, 15.544], [3.784, 3.232, 13.553], [10.139, 7.169, 13.064], [5.247, 7.292, 17.436], [2.181, 3.514, 15.346], [2.501, 6.197, 18.841], [2.688, 7.414, 15.797], [-0.033, 5.491, 14.229], [9.817, 7.415, 17.712], [8.916, 1.872, 16.049], [5.912, 9.889, 16.105], [9.37, 8.365, 14.653], [0.8, 1.297, 18.7], [5.099, 3.088, 19.794], [1.763, 10.272, 19.066], [3.891, 5.23, 13.572], [10.01, 3.046, 18.467], [1.983, 2.77, 19.1], [7.182, 4.247, 17.059], [1.875, 4.924, 14.003], [4.485, 8.392, 20.142], [4.665, 0.936, 20.806], [1.913, 1.761, 14.4], [10.241, 1.648, 12.932], [4.798, 4.616, 17.764], [3.698, 2.337, 16.265], [7.426, 2.7, 19.095], [7.598, 8.016, 21.023], [10.473, 6.644, 10.498], [6.457, 8.002, 16.052], [4.96, 1.47, 11.802]]}, "run_times": ["melt and quench of 2 cells with the learned potential PET-MAD, 64 runs (180 atoms): 2,666 to 7,675 s each on 4 vCPUs (AMD EPYC, Intel Xeon).", "r²SCAN relaxation, 128 runs (180 atoms): 144 to 955 s each on 16 vCPUs (AMD EPYC, Intel Xeon).", "HSE06 single point, 4 runs (180 atoms): 532 to 933 s each on 16 vCPUs (AMD EPYC)."]}